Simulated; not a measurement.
{"material": "amorphous Ta₈₄Al₁₆ oxide", "family": "optical oxide films and glasses", "design": {"base": "Ta", "second": "Al", "second_percent": 16, "third": null, "third_percent": 0, "fourth": null, "fourth_percent": 0}, "nominal_atomic_percent": {"Al": 4.79, "O": 70.06, "Ta": 25.15}, "method": "One cell of this glass, which learned potentials quenched from the melt and DFT then relaxed. One cell's values scatter about the glass's. Springs kept the hot anions from pairing. So fast a quench leaves more disorder than a real glass has, and the composition may really crystallise or unmix. VASP then calculated the cells in r²SCAN+rVV10 at one k-point, without spin. A cell counts as relaxed if no force is over 0.15 eV/Å. A learned potential proposes how the ions follow a strain or a field, and directions in which it slides are pinned. That can leave one cell's modulus a fifth too high. The moduli are Voigt's averages, an upper bound. Neighbours are counted within 1.32 times the cation's usual distance to its three nearest anions, and their means are over the cations. The mean bond length averages each kind of bond's median. The formation energy is from the elements' crystals and molecules, whose runs had their own cutoff and k-meshes, with no correction. The electrons' responses are plain r²SCAN's. The spectrum is of independent electrons on a finer mesh, with the empty bands raised by HSE06's shift. Tauc's line is fitted where α is 30,000 to 200,000 per cm, and no gap is given where it ends well below the cells' lowest transitions. The index is at 633 nm, from ε∞ in a finite field, with that spectrum's dispersion.", "check_against_measurements": {"summary": "Against measurements on dense films and bulk glasses of oxides and oxynitrides, this method's mean error, and its root-mean-square error in a change, were: density 1% low and 5% (45 cases); Young's modulus 18% low and 21% (29 cases); index 1% high and 3% (34 cases); dielectric constant κ 3% low and 37% (76 cases); Tauc gap 13% low and 23% (31 cases, and 1 with no value). Over amorphous materials of all sorts, they were 1% high and 2% for 50 bond lengths, and 1% high and 13% for 53 coordination numbers. No formation energy or thermal conductivity was compared.", "properties": {"density": {"bar": "met", "least_change_taken_as_resolved": "12%"}, "Young's modulus": {"bar": "missed, with an error in a change of 21% (23% among films), against a bar of 11% and 64% for predicting no change", "least_change_taken_as_resolved": "26%"}, "refractive index": {"bar": "missed, with an error in a change of 4.1% among films, against a bar of 3.5% and 19% for predicting no change", "least_change_taken_as_resolved": "7%"}, "dielectric constant κ": {"bar": "missed, with an error in a change of 37% (45% among films), against a bar of 15% and 90% for predicting no change", "least_change_taken_as_resolved": "57%"}, "Tauc gap": {"bar": "missed, with an error in a change of 23%, against a bar of 9% and 39% for predicting no change", "least_change_taken_as_resolved": "26%"}, "mean bond length": {"bar": "missed, with an error in a change of 2.7% among films, against a bar of 2% and 22% for predicting no change", "least_change_taken_as_resolved": "4%"}, "mean coordination number": {"bar": "missed, with an error in a change of 13% (15% among films), against a bar of 10% and 69% for predicting no change", "least_change_taken_as_resolved": "17%"}}}, "atoms_in_the_cell": {"Al": 5, "O": 70, "Ta": 25}, "density_g_per_cm3": 6.9, "youngs_modulus_gpa": 85.449, "mean_coordination": 5.4, "mean_bond_length_angstrom": 1.936, "formation_energy_ev_per_atom": -3.031, "static_dielectric_constant": 14.377, "refractive_index": 2.015, "tauc_gap_ev": 4.773, "bulk_modulus_gpa": 67.906, "shear_modulus_gpa": 33.113, "electronic_dielectric_constant": 3.905, "hse06_gap_between_levels_at_gamma_ev": 4.909, "failures": [], "structure_from_the_learned_potential": {"cubic_cell_side_angstrom": 11.237, "positions_angstrom": {"Al": [[9.964, 0.016, 1.047], [6.779, 10.497, 1.318], [0.496, 2.094, 6.83], [1.574, 10.163, 2.341], [8.29, 4.394, 4.564]], "O": [[7.873, 9.362, 8.96], [1.097, 8.671, 1.535], [7.361, 2.506, 2.418], [7.884, 5.406, 8.436], [7.359, 5.054, 3.149], [2.501, 9.521, 6.905], [2.816, 3.78, 10.139], [5.77, 4.58, 0.007], [2.578, 7.04, 8.41], [1.004, 0.579, 6.112], [2.901, 0.544, 10.311], [9.129, 5.987, 4.69], [5.292, 4.877, 7.433], [7.646, 0.128, 4.485], [10.317, 8.474, 4.962], [4.596, 2.25, 8.127], [6.24, 1.374, 6.026], [9.723, 3.64, 9.528], [5.118, 1.24, 3.49], [0.307, 3.365, 3.185], [1.558, 2.11, 8.25], [0.766, 5.826, 2.763], [0.632, 6.786, 0.048], [7.577, 6.095, 0.596], [4.454, 9.708, 9.269], [3.204, 10.367, 1.745], [5.052, 3.654, 2.136], [9.822, 0.91, 10.755], [1.059, 3.41, 5.817], [3.907, 0.588, 5.654], [2.047, 9.072, 10.305], [10.057, 1.719, 1.934], [1.504, 10.011, 4.032], [9.119, 2.884, 4.345], [2.921, 4.404, 3.85], [4.748, 2.331, 10.673], [7.51, 4.019, 6.137], [5.952, 10.068, 6.513], [4.524, 8.602, 0.731], [0.597, 0.167, 1.567], [8.791, 7.577, 2.414], [7.769, 8.801, 4.589], [0.814, 6.183, 5.355], [6.683, 6.517, 5.478], [10.055, 0.012, 3.985], [2.991, 7.632, 2.898], [0.46, 2.882, 0.347], [10.026, 2.385, 7.162], [10.045, 9.489, 0.706], [4.748, 3.316, 5.096], [0.076, 7.835, 7.48], [5.973, 7.736, 8.138], [7.563, 2.483, 11.043], [4.17, 9.705, 4.41], [2.811, 2.852, 1.526], [2.301, 1.562, 3.477], [5.828, 7.441, 2.972], [8.29, 0.004, 1.742], [11.161, 9.492, 9.228], [9.656, 7.719, 10.192], [7.196, 8.997, 0.477], [6.495, 0.237, 9.055], [8.828, 7.5, 7.148], [5.957, 10.151, 2.842], [5.48, 11.119, 0.259], [3.157, 5.67, 0.895], [10.08, 5.108, 6.951], [9.035, 4.066, 1.063], [7.171, 2.848, 8.3], [9.48, 10.186, 6.929]], "Ta": [[8.45, 7.692, 0.574], [1.201, 4.562, 4.394], [6.351, 1.931, 9.749], [1.797, 6.769, 1.652], [0.996, 2.086, 2.039], [4.484, 8.785, 2.65], [5.751, 3.024, 6.632], [9.849, 2.734, 11.16], [4.007, 4.049, 0.425], [7.168, 4.186, 1.359], [2.372, 10.765, 5.481], [8.992, 3.817, 7.781], [6.602, 6.16, 7.351], [0.192, 8.595, 10.983], [9.21, 10.004, 5.064], [7.468, 7.116, 3.82], [9.518, 8.796, 8.324], [6.074, 9.672, 8.296], [10.409, 6.8, 5.998], [1.749, 8.545, 8.332], [8.616, 1.422, 3.302], [3.932, 2.696, 3.408], [5.584, 11.112, 4.769], [3.06, 2.132, 9.286], [3.89, 10.225, 11.074]]}}, "structure_relaxed_by_dft": {"cubic_cell_side_angstrom": 11.162, "positions_angstrom": {"Al": [[9.886, 0.011, 1.04], [6.708, 10.465, 1.3], [0.445, 2.049, 6.78], [1.546, 10.083, 2.341], [8.233, 4.378, 4.541]], "O": [[7.809, 9.271, 8.93], [1.051, 8.596, 1.552], [7.332, 2.515, 2.405], [7.83, 5.354, 8.429], [7.315, 5.034, 3.129], [2.535, 9.465, 6.858], [2.777, 3.824, 10.034], [5.765, 4.538, 11.078], [2.594, 6.988, 8.378], [0.965, 0.549, 6.057], [2.801, 0.557, 10.31], [9.082, 5.958, 4.651], [5.222, 4.832, 7.42], [7.622, 0.143, 4.462], [10.278, 8.41, 4.927], [4.525, 2.209, 8.08], [6.219, 1.35, 6.003], [9.705, 3.624, 9.447], [5.147, 1.256, 3.443], [0.321, 3.298, 3.173], [1.489, 2.077, 8.205], [0.687, 5.76, 2.768], [0.653, 6.725, 0.028], [7.499, 6.082, 0.617], [4.366, 9.671, 9.173], [3.173, 10.294, 1.746], [5.054, 3.672, 2.084], [9.768, 0.872, 10.655], [1.039, 3.361, 5.785], [3.894, 0.616, 5.616], [2.061, 9.024, 10.283], [10.002, 1.728, 1.894], [1.449, 9.895, 4.019], [9.08, 2.882, 4.352], [2.921, 4.387, 3.827], [4.665, 2.31, 10.616], [7.436, 4.03, 6.116], [5.931, 9.951, 6.443], [4.481, 8.539, 0.709], [0.583, 0.141, 1.531], [8.759, 7.544, 2.394], [7.725, 8.774, 4.546], [0.871, 6.156, 5.355], [6.63, 6.499, 5.446], [10.022, 0.015, 3.898], [2.946, 7.568, 2.928], [0.504, 2.835, 0.299], [9.899, 2.305, 7.099], [9.937, 9.405, 0.715], [4.752, 3.305, 5.042], [0.09, 7.781, 7.453], [5.896, 7.649, 8.128], [7.537, 2.435, 10.977], [4.105, 9.67, 4.376], [2.817, 2.855, 1.513], [2.345, 1.489, 3.42], [5.786, 7.383, 2.936], [8.218, 0.033, 1.727], [11.131, 9.447, 9.172], [9.609, 7.667, 10.112], [7.122, 8.97, 0.465], [6.457, 0.213, 8.946], [8.768, 7.437, 7.114], [5.909, 10.08, 2.822], [5.44, 11.098, 0.217], [3.153, 5.668, 0.911], [10.016, 5.043, 6.886], [9.002, 4.068, 1.031], [7.1, 2.813, 8.272], [9.43, 10.147, 6.892]], "Ta": [[8.391, 7.678, 0.561], [1.199, 4.531, 4.379], [6.279, 1.874, 9.719], [1.758, 6.706, 1.68], [1.014, 2.056, 2.004], [4.44, 8.712, 2.629], [5.691, 2.998, 6.617], [9.799, 2.701, 11.074], [3.993, 4.062, 0.38], [7.13, 4.18, 1.326], [2.368, 10.691, 5.419], [8.91, 3.768, 7.734], [6.554, 6.098, 7.316], [0.188, 8.529, 10.917], [9.182, 9.95, 5.018], [7.432, 7.072, 3.795], [9.466, 8.757, 8.267], [6.017, 9.578, 8.235], [10.364, 6.744, 5.973], [1.779, 8.502, 8.291], [8.583, 1.431, 3.288], [3.941, 2.688, 3.353], [5.56, 11.042, 4.745], [2.982, 2.134, 9.249], [3.82, 10.166, 10.99]]}}, "run_times": ["melt and quench on the learned potential PET-MAD-S 1.6 (with VASP's single points, to correct its pressure), 5 runs (100 to 101 atoms): 7,829 to 11,068 s each on 4 vCPUs (AMD EPYC).", "r²SCAN+rVV10 relaxation in VASP, 6 runs (100 to 101 atoms): 412 to 1,042 s each on 16 vCPUs (AMD EPYC, Intel Xeon).", "r²SCAN response to a field in VASP, 4 runs (100 to 101 atoms): 1,281 to 2,159 s each on 16 vCPUs (AMD EPYC, Intel Xeon).", "r²SCAN+rVV10 force constants in VASP, 4 runs (100 to 101 atoms): 504 to 894 s each on 16 vCPUs (AMD EPYC, Intel Xeon).", "r²SCAN+rVV10 elastic constants in VASP, 6 runs (100 to 101 atoms): 626 to 2,433 s each on 16 vCPUs (AMD EPYC, Intel Xeon).", "HSE06 levels in VASP, 4 runs (100 to 101 atoms): 233 to 467 s each on 16 vCPUs (AMD EPYC).", "r²SCAN optical spectrum in VASP, 4 runs (100 to 101 atoms): 417 to 936 s each on 16 vCPUs (AMD EPYC).", "melt and quench on the learned potential PET-MAD-S 1.6 (100 atoms): 6,715 s on 4 vCPUs (AMD EPYC).", "r²SCAN response to a field in VASP (again, by damped steps, as the Born charges had missed their sum rule) (100 atoms): 4,142 s on 16 vCPUs (AMD EPYC)."]}